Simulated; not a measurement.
{"formula": "Ba3AgIn", "space_group": "Cmcm", "property": "magnetic ground state among collinear orders", "method": {"name": "r²SCAN+rVV10", "program": "dft", "known_error": "On metals with no moment on V to Ni or in an f shell in our tests, it told rightly whether a magnet has a net moment or is an antiferromagnet in 4 of 7, gave moments to 7 of 18 that have no magnetic order, and made weak magnets' moments several times too large. Its competing phases and elements may have used any of our builds. Put on one zero, their energies agreed within 0.13 meV per atom in nine of ten, but about one magnetic run in fifty ended in another state."}, "notes": ["The moments are spins alone, and a site's is that within a sphere whose radius is about 0.4 of its atom's shortest bond.", "A label such as Ba2 counts that element's sites, in the structure's order."], "caution": "Some of these results are doubtful; see the notes after them.", "structure": {"cell": {"a": 5.962, "b": 23.367, "c": 5.941}, "sites": [["Ba", "4c", 0, 0.0785, 0.25], ["Ba", "4c", 0, 0.2494, 0.25], ["Ba", "4c", 0, 0.4184, 0.25], ["Ag", "4c", 0, 0.6634, 0.25], ["In", "4c", 0, 0.8403, 0.25]], "relaxed_in": "r²SCAN+rVV10", "starting_structure": "a calculated one from the Alexandria database"}, "values": {"magnetic_order": "antiferromagnetic", "kind_of_order_is_decided_in_this_method": true, "net_moment_μB_per_formula_unit": 0.0, "site_moments_μB": {"Ba2": [0.03, -0.03], "In": [0.16, -0.16]}, "list_of_orders": [{"order": "the ground state's order (spins opposed in all of the In–In pairs at 8.00 Å)", "energy_meV_per_magnetic_atom": -7.0}, {"order": "no moments", "energy_meV_per_magnetic_atom": 0}]}, "ground_state": {"method": "r²SCAN+rVV10", "program": "dft", "energy_above_hull_meV_per_atom": 53}, "notes_on_the_results": {"notes": ["By their coarse meshes of k-points, the list's energies can be several meV off.", "Spins are parallel out to 5.96 Å, and opposed in all of the In–In pairs at 8.03 Å and in none at 8.42 Å. The spins form (010) layers 4.2 to 7.5 Å apart, two up and two down. Only some starts reach its moments, and DFT often gives such a metal moments that the real one lacks, so this one's may not be real.", "This is the lowest state found from nine collinear starts. The list's distances and energies, per In, are from rougher runs with fewer k-points, on the structure relaxed from parallel spins. With the two compared states relaxed and with the full k-points, this state lies 8.9 meV per In below the state without moments."]}}